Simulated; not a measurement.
{"formula": "Rh6IrAl", "space_group": "P4/mmm", "property": "Bader charges", "method": {"name": "r²SCAN, with Bader's analysis of the density", "program": "our DFT code", "known_error": "In our tests on over 100 crystals, our DFT code's and VASP's mean charges of an element differed by 0.01 e in the median, and by about 0.3 e at most, in perchlorates, where our DFT code's match a calculation with all the electrons."}, "notes": ["Sites are numbered by element in the order of the structure's list, and are given only where an element's atoms differ by 0.05 e or more.", "A Bader charge is not an oxidation state: in a salt it's usually smaller, and in an alloy it also counts how the atoms share the space.", "Our own script averages the atoms' charges, and gives any maximum of the density on a bond between two like atoms of a non-metal or metalloid to those atoms.", "Electrons between the atoms, as in an electride, count as an atom's unless the density has a maximum there.", "The values leave out spin–orbit coupling."], "structure": {"cell": {"a": 3.797, "c": 7.633}, "sites": [["Rh", "1a", 0, 0, 0], ["Rh", "1b", 0, 0, 0.5], ["Rh", "4i", 0, 0.5, 0.2473], ["Ir", "1c", 0.5, 0.5, 0], ["Al", "1d", 0.5, 0.5, 0.5]], "relaxed_in": "r²SCAN", "starting_structure": "a calculated one from the Alexandria database"}, "values": {"mean_charges_e": {"Rh": -0.31, "Ir": -0.11, "Al": 1.97}, "charges_of_unlike_sites_e": {"Rh1": 0.03, "Rh2": -0.69, "Rh3": -0.3}, "mean_basin_volumes_Å3": {"Rh": 14.9, "Ir": 15.0, "Al": 5.7}}, "ground_state": {"method": "r²SCAN", "program": "our DFT code", "energy_above_hull_meV_per_atom": 30, "magnetic_order": "none"}, "run_times": {"this_property": ["Our DFT code, r²SCAN single point with Bader charges (8 atoms, 810 k-points): 24 s on 4 vCPUs (AMD EPYC)."]}}